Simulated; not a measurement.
{"formula": "La5Pt5Au2", "space_group": "C2/m", "property": "electric field gradients and quadrupole couplings", "method": {"name": "r²SCAN", "program": "dft", "known_error": "These runs use's own PAW data, which differ from the ground state's."}, "notes": ["The gradients are for atoms at rest. Vzz is the tensor's principal value of largest size. A coupling is the size of eQVzz/h, for the isotope's tabulated quadrupole moment Q (Stone, IAEA, INDC(NDS)-0833, 2021). A site's number counts its element's sites in the structure's order.", "Spin–orbit coupling is left out, which can move the gradients at and beside Pt and Au. In our tests it moved some heavy elements' by next to nothing, and Bi's in Bi₂Se₃ by over half."], "values": {"sites": {"La1": {"Vzz_1e21_V_per_m2": 5.94, "asymmetry": 0.29, "isotope": "139La", "quadrupole_coupling_size_MHz": 29.6, "highest_NQR_line_MHz": 6.28}, "La2": {"Vzz_1e21_V_per_m2": 10.8, "asymmetry": 0.27, "isotope": "139La", "quadrupole_coupling_size_MHz": 53.6, "highest_NQR_line_MHz": 11.4}, "La3": {"Vzz_1e21_V_per_m2": -4.52, "asymmetry": 0.78, "isotope": "139La", "quadrupole_coupling_size_MHz": 22.5, "highest_NQR_line_MHz": 4.51}, "Pt1": {"Vzz_1e21_V_per_m2": -42.8, "asymmetry": 0.17}, "Pt2": {"Vzz_1e21_V_per_m2": -38.2, "asymmetry": 0.68}, "Pt3": {"Vzz_1e21_V_per_m2": -31.1, "asymmetry": 0.12}, "Au": {"Vzz_1e21_V_per_m2": 34.5, "asymmetry": 0.49, "Vzz_axis": "at 89° to its shortest bond (to Pt)", "isotope": "197Au", "quadrupole_coupling_size_MHz": 456, "highest_NQR_line_MHz": 237}}}, "structure": {"cell": {"a": 15.59, "b": 4.13, "c": 11.407, "beta": 126.38}, "sites": [["La", "2a", 0, 0, 0], ["La", "4i", 0.1013, 0, 0.4224], ["La", "4i", 0.1916, 0, 0.8249], ["Pt", "2d", 0, 0.5, 0.5], ["Pt", "4i", 0.2836, 0, 0.3439], ["Pt", "4i", 0.4186, 0, 0.1183], ["Au", "4i", 0.3617, 0, 0.7474]], "relaxed_in": "r²SCAN", "starting_structure": "a calculated one from the Alexandria database"}, "ground_state": {"method": "r²SCAN", "program": "dft", "energy_above_hull_meV_per_atom": 46, "magnetic_order": "none"}, "notes_on_the_results": {"notes": ["By Löwdin's projections in the DFT code, Au's d orbitals hold 9.60 electrons, and dxy + dx²−y² − (dxz + dyz)/2 − dz² is −0.01, with z along the axis of Vzz. These counts move charge from anions to cations, so they compare only between sites with like neighbours, and to about 0.03 electron. A positive imbalance makes Vzz more positive, but uneven p orbitals, which aren't counted, often outweigh it.", "The gradient at Pt1, Pt2 and Pt3 is what is left of large parts that cancel.", "The gradient at Au is less sure than the known error says. Those of linear gold(I) were 11 to 38% too small, and those of square-planar gold(III) up to 1.9 mm/s off, most of all where the measured one is near zero.", "At La1, La2, La3, Pt1, Pt2 and Pt3, a coarser mesh of k-points may change the gradient by up to a quarter, or by 0.04 × 10²¹ V/m² where it is small.", "We haven't compared a gradient at Pt1, Pt2 and Pt3 with measurement, so the known error doesn't cover it."]}, "run_times": {"this_property": ["r²SCAN single point with electric field gradients (12 atoms, 735 k-points): 58 s on 16 vCPUs (Intel Xeon).", "r²SCAN single point with electric field gradients on a coarser k-mesh as a check (12 atoms, 300 k-points): 1.8 min on 4 vCPUs (Intel Xeon).", "r²SCAN single point (12 atoms, 300 k-points): 40 s on 16 vCPUs (Intel Xeon).", "Together these used 33 vCPU-minutes."]}}